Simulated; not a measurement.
{"material": "amorphous SiO₂/largely crystalline HfO₂ with an oxide layer of 50% Ba and 50% Bi", "family": "dipole layers between amorphous silica and largely crystalline hafnia", "design": {"dopant": "Ba", "codopant": "Bi", "share": 50}, "added_cations_1e14_per_cm2": {"Ba": 3.63, "Bi": 3.63}, "method": "Learned potentials made this structure. NEP89 quenched the two films, and PET-MAD relaxed them, and then, with every mass set to 25 u, melted the middle of the stack at 5000 K, held it at 3200 K for 4.5 ps, cooled it to 1400 K in 9 ps and then to 100 K, and relaxed it. r²SCAN at 500 eV (PAW, Γ point, dipole correction) then relaxed it for up to 12 steps, towards 0.12 eV/Å. Atoms tagged 0 stayed where the potentials put them, and those tagged 2 moved as one body. The undoped stacks' and crystalline oxides' values were calculated beforehand in the DFT code, with the same PAW files. A threshold shift is the vacuum step of a blank, which is the same stack with a layer of HfO₂, less this stack's.", "check_against_measurements": "This method missed its check: for six elements, differences between mean shifts were 0.32 V off, where 0.25 was allowed and predicting no change gives 0.44. That supports a large change's direction, and not its size. The other quantities are unchecked. No measured shift was compared for Ba. No measured shift was compared for Bi.", "limits": "There is no silicon channel, gate metal or fixed charge, and the layer was put at the interface by hand. The potentials have no explicit long-range electrostatics. PET-MAD's energies favour large dipoles more than r²SCAN's do, so it probably exaggerates differences between layers. The slab's free faces can set its gap. The melt's height is fixed by an assumed volume for each oxide, which the added thickness mostly repeats.", "note": "This is one small glass. Its step scatters from glass to glass by 0.6 to 1.2 V, depending on the layer, so only the mean of many is a prediction. A state's shares are as the DFT code divides it among the atoms, and another division would give other shares.", "zero_of_the_shifts": "The blank only adds HfO₂ to HfO₂, which should shift nothing, yet its vacuum step lies 0.26 ± 0.05 V from that of the stack with no layer, for an unknown cause. So the zero of these shifts is unsure by about that much, and those from the blank were mostly more negative than the measured ones.", "threshold_shift_of_all_cells_V": {"mean": -1.156, "standard_error": 0.077, "cells": 127, "mean_from_the_stack_with_no_layer": -0.893}, "r2SCAN": {"vacuum_step_hafnia_less_silica_eV": 1.214, "slab_gap_eV": 2.724, "highest_filled_state_shares": {"O": 0.83, "Si": 0.0, "Hf": 0.03, "Bi": 0.13, "Ba": 0.0}, "lowest_empty_state_shares": {"O": 0.68, "Si": 0.25, "Hf": 0.0, "Bi": 0.02, "Ba": 0.04}, "threshold_shift_V": -2.807, "largest_force_left_eV_per_angstrom": 0.096, "dopants": {"Ba": {"effective_coordination_number": 5.19, "oxygen_bond_angstrom": 2.676, "share_of_its_oxygens_on_Si": 0.41, "share_of_its_oxygens_on_Hf": 0.68}, "Bi": {"effective_coordination_number": 3.73, "oxygen_bond_angstrom": 2.195, "share_of_its_oxygens_on_Si": 0.07, "share_of_its_oxygens_on_Hf": 0.86}}, "Si_O_Si_bridges": 45, "oxygens_on_one_Si": 6, "O_O_bonds": 0}, "structure_from_the_learned_potentials": {"cell_angstrom": [10.5, 10.5, 30.0], "elements": "O O O Si O O Si O O Si Si Si O O Si Si O Si O Si O Si Si Si O O Si O Si O O O Si Si O O Si O O Si O O Si O O O O O O O O O O Si O Si Si O O Si O O O O O O O O Si O O O O O O O Hf Hf Hf Hf Hf Hf O Hf O Hf O O O O Hf O Hf O O O Hf O O Hf O O O O O O Hf Hf O O O O Hf Hf O O O O O O O O O O Hf O O O O O Hf Hf Hf Hf O Hf O Hf O O O O O Hf O Bi Bi O O O O O Ba Bi Bi O Ba O Ba O O Ba", "tags": "100100001000001110111101111100100010100001000010111100110001100001110101211222212111111212221122221122111111212121212111212221212211222212121221111111111111111111", "positions_angstrom": [[3.642, 7.561, 12.072], [1.394, 6.51, 7.594], [8.62, 4.161, 5.337], [0.461, 6.638, 11.142], [8.257, 10.079, 8.876], [5.277, 7.773, 5.808], [3.845, 8.242, 6.376], [9.301, 0.424, 6.775], [5.095, 8.524, 10.146], [4.896, 7.31, 9.087], [1.675, 0.043, 8.962], [8.517, 4.153, 8.465], [9.757, 8.275, 7.508], [2.667, 0.768, 7.925], [8.398, 9.97, 10.49], [7.094, 2.282, 11.23], [6.017, 2.277, 12.407], [6.628, 7.547, 6.662], [4.358, 6.058, 9.965], [3.444, 0.956, 11.299], [4.074, 1.937, 10.1], [7.486, 7.774, 12.171], [4.367, 3.67, 6.379], [4.757, 8.7, 11.71], [9.802, 9.861, 11.327], [9.965, 5.424, 11.574], [8.418, 5.002, 11.324], [0.577, 7.768, 12.25], [2.022, 5.938, 6.212], [6.277, 7.185, 8.229], [7.682, 8.54, 10.77], [3.202, 4.806, 6.245], [3.911, 0.792, 6.915], [8.727, 9.536, 7.426], [6.478, 2.677, 9.762], [3.847, 7.892, 7.98], [10.103, 8.999, 12.738], [3.892, 2.138, 5.957], [4.679, 3.568, 7.969], [0.535, 7.675, 8.315], [0.061, 2.708, 6.506], [8.243, 3.408, 11.624], [7.195, 4.681, 6.007], [7.486, 8.92, 6.595], [1.434, 8.998, 8.558], [0.747, 5.16, 5.495], [0.211, 9.781, 13.952], [3.81, 9.864, 6.134], [10.436, 7.172, 9.719], [7.707, 0.795, 11.102], [2.94, 5.463, 15.035], [2.767, 1.9, 12.37], [7.202, 4.192, 7.545], [10.064, 4.243, 6.156], [7.467, 6.144, 11.994], [3.464, 6.092, 11.363], [5.148, 2.332, 8.897], [7.341, 6.294, 5.946], [0.371, 0.977, 8.761], [6.115, 2.776, 13.99], [2.211, 0.204, 10.465], [2.702, 7.331, 5.622], [9.688, 4.899, 7.608], [8.979, 2.593, 8.581], [5.714, 4.137, 5.529], [1.909, 5.971, 10.834], [3.718, 4.846, 12.293], [8.211, 5.058, 9.731], [9.943, 1.676, 7.63], [6.707, 1.55, 14.905], [5.21, 1.019, 7.911], [4.356, 10.245, 11.91], [9.923, 0.777, 24.663], [1.499, 6.748, 18.614], [10.179, 4.548, 20.708], [1.174, 3.17, 22.647], [2.926, 4.587, 23.129], [1.174, 1.925, 24.235], [8.18, 7.169, 24.238], [4.565, 3.045, 20.542], [6.426, 4.588, 23.128], [3.05, 5.675, 19.395], [10.333, 0.932, 16.587], [8.37, 8.455, 20.593], [6.196, 4.242, 20.911], [0.819, 2.497, 17.333], [7.436, 7.256, 19.336], [8.185, 8.419, 22.656], [4.407, 4.156, 18.79], [1.175, 5.698, 22.848], [9.926, 9.834, 23.141], [1.177, 8.419, 22.655], [1.116, 3.118, 20.526], [6.457, 9.294, 21.022], [9.93, 8.466, 24.618], [2.925, 8.468, 24.611], [8.175, 1.922, 24.233], [2.923, 3.22, 24.603], [2.513, 1.54, 17.787], [4.661, 8.384, 20.435], [9.924, 3.218, 24.609], [4.674, 0.449, 22.844], [9.994, 9.672, 21.07], [8.673, 8.242, 13.142], [4.594, 3.065, 14.499], [8.463, 9.629, 18.903], [3.101, 0.364, 19.331], [10.358, 5.608, 18.845], [4.677, 5.702, 22.84], [0.007, 1.911, 19.293], [6.423, 3.219, 24.599], [2.884, 4.432, 21.002], [2.923, 9.836, 23.137], [7.887, 8.074, 17.461], [2.93, 6.025, 24.657], [4.403, 9.433, 18.822], [8.177, 0.446, 22.849], [1.53, 4.154, 18.783], [6.525, 6.958, 16.728], [2.725, 1.893, 20.663], [2.925, 0.779, 24.659], [1.48, 9.597, 18.924], [1.173, 0.447, 22.85], [4.672, 3.176, 22.645], [6.425, 9.837, 23.137], [8.316, 9.47, 16.066], [6.427, 6.026, 24.656], [9.47, 6.896, 17.399], [8.181, 3.17, 22.647], [8.178, 5.699, 22.845], [8.354, 0.941, 16.013], [2.802, 3.91, 14.009], [4.674, 1.925, 24.229], [4.678, 7.172, 24.235], [9.926, 6.024, 24.661], [9.927, 4.585, 23.133], [4.815, 6.677, 19.262], [1.177, 7.17, 24.239], [1.652, 2.763, 15.412], [6.428, 8.468, 24.609], [3.004, 9.655, 21.051], [4.676, 8.424, 22.653], [6.423, 0.779, 24.657], [1.196, 8.363, 20.432], [9.866, 4.108, 17.456], [6.442, 5.279, 18.834], [0.354, 1.932, 13.929], [6.005, 8.243, 12.69], [9.999, 7.203, 20.234], [4.999, 1.46, 19.525], [9.163, 2.663, 15.008], [7.665, 1.512, 17.723], [0.7, 8.911, 16.562], [8.476, 1.14, 19.616], [8.477, 4.634, 15.713], [0.985, 3.758, 13.01], [5.048, 2.185, 17.034], [6.827, 4.122, 16.838], [5.282, 6.17, 14.751], [6.924, 4.169, 14.044], [2.869, 7.18, 20.744], [1.416, 3.319, 10.65]]}, "structure_after_r2SCAN": {"cell_angstrom": [10.5, 10.5, 30.0], "elements": "O O O Si O O Si O O Si Si Si O O Si Si O Si O Si O Si Si Si O O Si O Si O O O Si Si O O Si O O Si O O Si O O O O O O O O O O Si O Si Si O O Si O O O O O O O O Si O O O O O O O Hf Hf Hf Hf Hf Hf O Hf O Hf O O O O Hf O Hf O O O Hf O O Hf O O O O O O Hf Hf O O O O Hf Hf O O O O O O O O O O Hf O O O O O Hf Hf Hf Hf O Hf O Hf O O O O O Hf O Bi Bi O O O O O Ba Bi Bi O Ba O Ba O O Ba", "tags": "100100001000001110111101111100100010100001000010111100110001100001110101211222212111111212221122221122111111212121212111212221212211222212121221111111111111111111", "positions_angstrom": [[3.625, 7.51, 12.035], [1.394, 6.51, 7.594], [8.62, 4.161, 5.337], [0.449, 6.601, 11.118], [8.257, 10.079, 8.876], [5.277, 7.773, 5.808], [3.845, 8.242, 6.376], [9.301, 0.424, 6.775], [5.083, 8.52, 10.142], [4.896, 7.31, 9.087], [1.675, 0.043, 8.962], [8.517, 4.153, 8.465], [9.757, 8.275, 7.508], [2.667, 0.768, 7.925], [8.387, 9.942, 10.49], [7.083, 2.251, 11.229], [6.007, 2.232, 12.402], [6.628, 7.547, 6.662], [4.352, 6.046, 9.934], [3.46, 0.944, 11.305], [4.087, 1.914, 10.094], [7.469, 7.745, 12.149], [4.367, 3.67, 6.379], [4.735, 8.66, 11.712], [9.798, 9.832, 11.305], [9.958, 5.392, 11.569], [8.405, 4.966, 11.333], [0.572, 7.737, 12.215], [2.022, 5.938, 6.212], [6.277, 7.185, 8.229], [7.67, 8.511, 10.746], [3.202, 4.806, 6.245], [3.911, 0.792, 6.915], [8.727, 9.536, 7.426], [6.485, 2.657, 9.749], [3.847, 7.892, 7.98], [10.099, 8.962, 12.716], [3.892, 2.138, 5.957], [4.679, 3.568, 7.969], [0.535, 7.675, 8.315], [0.061, 2.708, 6.506], [8.252, 3.364, 11.574], [7.195, 4.681, 6.007], [7.486, 8.92, 6.595], [1.434, 8.998, 8.558], [0.747, 5.16, 5.495], [0.203, 9.727, 13.932], [3.81, 9.864, 6.134], [10.418, 7.145, 9.697], [7.693, 0.763, 11.095], [2.932, 5.527, 14.955], [2.793, 1.87, 12.39], [7.202, 4.192, 7.545], [10.064, 4.243, 6.156], [7.449, 6.119, 11.968], [3.442, 6.04, 11.326], [5.148, 2.332, 8.897], [7.341, 6.294, 5.946], [0.371, 0.977, 8.761], [6.143, 2.763, 13.985], [2.221, 0.202, 10.456], [2.702, 7.331, 5.622], [9.688, 4.899, 7.608], [8.979, 2.593, 8.581], [5.714, 4.137, 5.529], [1.889, 5.943, 10.78], [3.661, 4.767, 12.22], [8.215, 5.051, 9.73], [9.943, 1.676, 7.63], [6.693, 1.528, 14.914], [5.21, 1.019, 7.911], [4.335, 10.203, 11.917], [9.881, 0.655, 24.701], [1.48, 6.614, 18.582], [10.139, 4.442, 20.682], [1.131, 3.048, 22.685], [2.884, 4.465, 23.166], [1.131, 1.803, 24.273], [8.137, 7.047, 24.276], [4.513, 2.922, 20.578], [6.383, 4.466, 23.165], [3.024, 5.571, 19.423], [10.374, 0.932, 16.48], [8.326, 8.344, 20.632], [6.15, 4.149, 20.943], [0.865, 2.432, 17.41], [7.426, 7.135, 19.351], [8.143, 8.297, 22.693], [4.383, 4.045, 18.827], [1.133, 5.576, 22.886], [9.884, 9.711, 23.179], [1.135, 8.297, 22.692], [1.09, 3.03, 20.58], [6.417, 9.173, 21.051], [9.887, 8.344, 24.655], [2.883, 8.346, 24.649], [8.132, 1.8, 24.271], [2.881, 3.098, 24.641], [2.53, 1.401, 17.767], [4.622, 8.269, 20.494], [9.882, 3.096, 24.646], [4.632, 0.327, 22.882], [9.941, 9.578, 21.086], [8.665, 8.209, 13.108], [4.637, 3.128, 14.501], [8.384, 9.554, 18.947], [3.087, 0.241, 19.345], [10.326, 5.534, 18.837], [4.634, 5.58, 22.878], [0.004, 1.799, 19.303], [6.38, 3.097, 24.637], [2.837, 4.313, 21.026], [2.881, 9.714, 23.175], [7.85, 8.03, 17.486], [2.888, 5.903, 24.694], [4.383, 9.297, 18.864], [8.135, 0.324, 22.886], [1.517, 4.027, 18.8], [6.427, 7.106, 16.682], [2.688, 1.781, 20.651], [2.882, 0.657, 24.697], [1.447, 9.491, 18.943], [1.13, 0.325, 22.888], [4.63, 3.053, 22.682], [6.382, 9.714, 23.174], [8.378, 9.462, 16.128], [6.384, 5.903, 24.693], [9.412, 6.806, 17.391], [8.138, 3.048, 22.684], [8.135, 5.576, 22.882], [8.35, 0.923, 16.04], [2.798, 3.921, 14.038], [4.631, 1.803, 24.267], [4.636, 7.05, 24.272], [9.883, 5.901, 24.698], [9.884, 4.463, 23.17], [4.834, 6.527, 19.384], [1.134, 7.048, 24.277], [1.726, 2.816, 15.512], [6.385, 8.345, 24.646], [2.966, 9.548, 21.074], [4.634, 8.302, 22.69], [6.38, 0.657, 24.695], [1.156, 8.281, 20.476], [9.857, 4.025, 17.432], [6.447, 5.154, 18.967], [0.423, 1.847, 14.108], [5.995, 8.21, 12.673], [9.979, 7.116, 20.227], [4.987, 1.364, 19.535], [9.137, 2.602, 14.951], [7.721, 1.515, 17.758], [0.672, 8.819, 16.589], [8.474, 1.043, 19.68], [8.54, 4.596, 15.712], [0.966, 3.707, 13.091], [5.047, 2.171, 17.054], [6.796, 4.174, 16.71], [5.372, 6.047, 14.805], [7.009, 4.115, 13.946], [2.81, 7.063, 20.755], [1.332, 3.252, 10.783]]}, "run_times": ["melt and quench of 2 cells with the learned potential PET-MAD, 64 runs (162 atoms): 2,281 to 5,493 s each on 4 vCPUs (AMD EPYC, Intel Xeon).", "r²SCAN relaxation, 128 runs (162 atoms): 98 to 1,058 s each on 16 vCPUs (AMD EPYC, Intel Xeon).", "HSE06 single point, 4 runs (162 atoms): 398 to 1,083 s each on 16 vCPUs (AMD EPYC, Intel Xeon)."]}